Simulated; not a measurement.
{"material": "amorphous SiO₂/largely crystalline HfO₂ with an oxide layer of 75% Li and 25% Sc", "family": "dipole layers between amorphous silica and largely crystalline hafnia", "design": {"dopant": "Li", "codopant": "Sc", "share": 25}, "added_cations_1e14_per_cm2": {"Li": 5.44, "Sc": 1.81}, "method": "Learned potentials made this structure. NEP89 quenched the two films, and PET-MAD relaxed them, and then, with every mass set to 25 u, melted the middle of the stack at 5000 K, held it at 3200 K for 4.5 ps, cooled it to 1400 K in 9 ps and then to 100 K, and relaxed it. r²SCAN at 500 eV (PAW, Γ point, dipole correction) then relaxed it for up to 12 steps, towards 0.12 eV/Å. Atoms tagged 0 stayed where the potentials put them, and those tagged 2 moved as one body. The undoped stacks' and crystalline oxides' values were calculated beforehand in the DFT code, with the same PAW files. A threshold shift is the vacuum step of a blank, which is the same stack with a layer of HfO₂, less this stack's.", "check_against_measurements": "This method missed its check: for six elements, differences between mean shifts were 0.32 V off, where 0.25 was allowed and predicting no change gives 0.44. That supports a large change's direction, and not its size. The other quantities are unchecked. No measured shift was compared for Li. Measured with Sc alone, in other stacks: −0.05 V for a whole film of its oxide, with fixed charge taken out (Adachi et al., ECS Transactions 11(4), 157, 2007).", "limits": "There is no silicon channel, gate metal or fixed charge, and the layer was put at the interface by hand. The potentials have no explicit long-range electrostatics. PET-MAD's energies favour large dipoles more than r²SCAN's do, so it probably exaggerates differences between layers. The slab's free faces can set its gap. The melt's height is fixed by an assumed volume for each oxide, which the added thickness mostly repeats.", "note": "This is one small glass. Its step scatters from glass to glass by 0.6 to 1.2 V, depending on the layer, so only the mean of many is a prediction. A state's shares are as the DFT code divides it among the atoms, and another division would give other shares.", "zero_of_the_shifts": "The blank only adds HfO₂ to HfO₂, which should shift nothing, yet its vacuum step lies 0.26 ± 0.05 V from that of the stack with no layer, for an unknown cause. So the zero of these shifts is unsure by about that much, and those from the blank were mostly more negative than the measured ones.", "threshold_shift_of_all_cells_V": {"mean": -0.676, "standard_error": 0.066, "cells": 127, "mean_from_the_stack_with_no_layer": -0.414}, "r2SCAN": {"vacuum_step_hafnia_less_silica_eV": -0.778, "slab_gap_eV": 4.527, "highest_filled_state_shares": {"Si": 0.0, "O": 0.94, "Hf": 0.05, "Li": 0.0, "Sc": 0.0}, "lowest_empty_state_shares": {"Si": 0.0, "O": 0.4, "Hf": 0.6, "Li": 0.0, "Sc": 0.0}, "threshold_shift_V": -1.075, "largest_force_left_eV_per_angstrom": 0.094, "dopants": {"Li": {"effective_coordination_number": 3.16, "oxygen_bond_angstrom": 2.002, "share_of_its_oxygens_on_Si": 0.58, "share_of_its_oxygens_on_Hf": 0.53}, "Sc": {"effective_coordination_number": 4.2, "oxygen_bond_angstrom": 1.975, "share_of_its_oxygens_on_Si": 0.89, "share_of_its_oxygens_on_Hf": 0.33}}, "Si_O_Si_bridges": 40, "oxygens_on_one_Si": 16, "O_O_bonds": 0}, "structure_from_the_learned_potentials": {"cell_angstrom": [10.5, 10.5, 28.0], "elements": "Si Si Si O O O O O Si O O O O O O O O O Si O Si O O O Si O O O O O Si O Si O O Si Si O Si Si Si O O O Si O O O Si O O Si O Si Si O O O O O O O O Si O O O Si Si O Si Si Hf O O Hf Hf O Hf O O O O O O Hf O Hf O Hf Hf O O Hf Hf O O O O Hf O O Hf O O O O Hf Hf Hf O Hf O O O O O Hf O O O O O Hf O Hf Hf O Hf O O O Hf O Hf O O O O O Hf O O O O Li Li Li Li Li Li Sc Sc O O O O O", "tags": "10100011001001011011010010101011010110001111011001101101000110010101100012212221222112122222121212221112112111221111212111212122111122222121112111111111111111", "positions_angstrom": [[5.378, 9.558, 10.862], [5.356, 6.507, 5.993], [5.499, 1.641, 9.301], [4.18, 5.397, 5.832], [1.628, 4.806, 5.761], [1.114, 8.47, 7.927], [4.762, 2.496, 10.43], [3.658, 2.563, 14.888], [8.049, 5.33, 6.205], [6.78, 2.412, 8.658], [10.086, 0.136, 15.001], [6.089, 2.103, 6.141], [2.906, 4.525, 8.056], [0.657, 2.446, 14.583], [0.042, 10.028, 6.129], [7.632, 9.933, 14.298], [6.594, 4.399, 11.084], [6.75, 5.894, 5.4], [2.968, 5.547, 9.334], [3.997, 9.939, 11.536], [1.043, 8.726, 6.335], [5.421, 8.203, 9.927], [2.514, 9.02, 5.776], [9.442, 9.755, 8.461], [0.058, 1.886, 9.598], [4.476, 9.098, 7.679], [1.658, 10.161, 12.704], [7.927, 3.803, 6.714], [9.571, 9.903, 12.494], [8.487, 1.21, 6.91], [0.402, 4.557, 10.422], [0.794, 0.987, 10.781], [0.017, 8.71, 9.085], [0.181, 4.183, 11.922], [3.513, 2.834, 6.12], [0.876, 1.042, 15.302], [9.221, 9.616, 14.115], [0.571, 7.324, 5.675], [4.574, 1.642, 6.493], [4.758, 7.742, 8.513], [5.023, 2.591, 14.068], [9.019, 1.89, 9.975], [6.062, 0.245, 9.899], [5.54, 1.06, 13.612], [0.358, 5.767, 6.114], [0.887, 3.265, 9.596], [0.633, 9.019, 10.521], [5.62, 6.753, 7.576], [9.351, 6.058, 8.64], [1.528, 5.689, 10.088], [9.363, 4.943, 9.817], [4.083, 9.208, 6.099], [4.037, 5.001, 10.454], [2.033, 6.324, 15.227], [9.804, 0.37, 7.333], [9.568, 7.444, 9.389], [4.896, 7.964, 5.374], [0.142, 5.61, 7.734], [4.504, 1.344, 8.097], [5.074, 9.024, 14.122], [2.698, 7.792, 14.706], [0.369, 1.413, 8.037], [4.37, 0.25, 5.675], [5.086, 3.942, 11.193], [9.456, 5.36, 5.378], [1.234, 6.504, 16.702], [3.315, 7.041, 8.68], [0.471, 10.14, 11.676], [6.206, 10.053, 13.549], [8.207, 6.273, 7.526], [3.06, 4.377, 6.433], [7.349, 2.369, 7.122], [9.92, 7.653, 16.665], [9.983, 5.236, 22.57], [6.487, 8.043, 22.625], [8.119, 10.476, 18.498], [1.237, 9.194, 22.194], [9.985, 10.486, 22.571], [8.234, 3.943, 22.199], [4.759, 3.534, 12.752], [1.235, 7.724, 20.804], [1.234, 5.199, 20.612], [2.984, 5.236, 22.565], [8.539, 4.702, 13.894], [8.031, 1.21, 17.014], [2.985, 1.36, 21.095], [6.417, 9.183, 18.83], [8.237, 9.193, 22.198], [6.482, 2.793, 22.626], [6.484, 1.357, 21.101], [1.235, 3.944, 22.193], [8.233, 2.472, 20.812], [4.869, 0.974, 16.895], [2.986, 6.61, 21.095], [8.374, 4.934, 18.468], [4.744, 10.449, 20.613], [8.265, 6.311, 16.737], [2.986, 8.046, 22.621], [4.74, 5.2, 20.614], [4.736, 3.944, 22.196], [6.168, 3.19, 15.092], [2.976, 9.23, 18.552], [1.328, 10.481, 18.502], [8.236, 7.723, 20.809], [9.589, 8.167, 14.743], [10.026, 3.878, 18.59], [8.234, 5.196, 20.615], [6.723, 7.703, 17.523], [7.253, 4.958, 15.289], [3.104, 2.238, 16.77], [4.738, 7.724, 20.807], [9.983, 1.358, 21.098], [5.033, 8.42, 16.747], [9.949, 0.821, 19.008], [0.974, 5.695, 14.265], [4.561, 3.446, 17.488], [8.234, 10.447, 20.616], [6.45, 2.428, 17.303], [6.484, 5.234, 22.572], [6.547, 6.417, 19.024], [5.701, 5.949, 16.709], [0.552, 9.0, 17.493], [1.234, 10.449, 20.611], [4.749, 7.115, 15.17], [9.988, 8.045, 22.622], [4.677, 10.212, 18.444], [4.739, 9.194, 22.196], [1.233, 2.473, 20.804], [1.149, 5.116, 18.451], [6.593, 3.893, 18.812], [6.43, 1.185, 19.002], [3.046, 6.09, 18.884], [6.486, 6.607, 21.099], [4.736, 2.474, 20.806], [9.984, 6.608, 21.097], [6.486, 10.484, 22.574], [2.986, 10.486, 22.564], [2.0, 3.793, 17.364], [2.983, 2.796, 22.619], [6.187, 6.26, 14.117], [4.9, 5.097, 18.469], [3.015, 1.252, 18.837], [9.986, 2.795, 22.623], [1.023, 1.353, 16.936], [6.544, 9.549, 12.017], [8.018, 0.366, 10.333], [7.988, 3.502, 10.188], [2.483, 7.693, 17.796], [7.291, 5.427, 12.485], [9.828, 2.27, 17.552], [2.783, 0.829, 11.327], [10.446, 4.119, 13.809], [3.101, 9.616, 13.849], [7.997, 3.786, 16.789], [3.447, 5.621, 15.507], [8.398, 8.845, 17.306], [2.342, 0.317, 15.211], [9.96, 6.468, 18.793]]}, "structure_after_r2SCAN": {"cell_angstrom": [10.5, 10.5, 28.0], "elements": "Si Si Si O O O O O Si O O O O O O O O O Si O Si O O O Si O O O O O Si O Si O O Si Si O Si Si Si O O O Si O O O Si O O Si O Si Si O O O O O O O O Si O O O Si Si O Si Si Hf O O Hf Hf O Hf O O O O O O Hf O Hf O Hf Hf O O Hf Hf O O O O Hf O O Hf O O O O Hf Hf Hf O Hf O O O O O Hf O O O O O Hf O Hf Hf O Hf O O O Hf O Hf O O O O O Hf O O O O Li Li Li Li Li Li Sc Sc O O O O O", "tags": "10100011001001011011010010101011010110001111011001101101000110010101100012212221222112122222121212221112112111221111212111212122111122222121112111111111111111", "positions_angstrom": [[5.518, 9.594, 10.85], [5.356, 6.507, 5.993], [5.514, 1.646, 9.295], [4.18, 5.397, 5.832], [1.628, 4.806, 5.761], [1.114, 8.47, 7.927], [4.835, 2.532, 10.441], [4.012, 2.773, 14.876], [8.049, 5.33, 6.205], [6.78, 2.412, 8.658], [10.367, 0.491, 14.885], [6.089, 2.103, 6.141], [2.906, 4.525, 8.056], [0.993, 2.772, 14.583], [0.042, 10.028, 6.129], [7.887, 10.147, 14.279], [6.685, 4.514, 10.914], [6.75, 5.894, 5.4], [2.984, 5.552, 9.325], [4.169, 10.015, 11.572], [1.043, 8.726, 6.335], [5.444, 8.223, 9.931], [2.514, 9.02, 5.776], [9.442, 9.755, 8.461], [0.097, 1.912, 9.581], [4.476, 9.098, 7.679], [1.792, 10.155, 12.576], [7.927, 3.803, 6.714], [9.689, 10.139, 12.436], [8.487, 1.21, 6.91], [0.437, 4.564, 10.391], [0.945, 1.027, 10.683], [0.017, 8.71, 9.085], [0.29, 4.122, 11.88], [3.513, 2.834, 6.12], [1.234, 1.314, 15.175], [9.495, 9.903, 14.088], [0.571, 7.324, 5.675], [4.574, 1.642, 6.493], [4.758, 7.742, 8.513], [5.35, 2.827, 14.019], [9.078, 1.888, 10.036], [6.117, 0.255, 9.841], [5.911, 1.326, 13.511], [0.358, 5.767, 6.114], [0.891, 3.307, 9.506], [0.644, 9.033, 10.501], [5.62, 6.753, 7.576], [9.351, 6.058, 8.64], [1.555, 5.706, 10.088], [9.386, 4.957, 9.83], [4.083, 9.208, 6.099], [4.086, 5.033, 10.412], [2.393, 6.516, 15.117], [9.804, 0.37, 7.333], [9.572, 7.442, 9.389], [4.896, 7.964, 5.374], [0.142, 5.61, 7.734], [4.504, 1.344, 8.097], [5.332, 9.289, 14.077], [3.021, 7.997, 14.644], [0.369, 1.413, 8.037], [4.37, 0.25, 5.675], [5.196, 4.026, 11.118], [9.456, 5.36, 5.378], [1.556, 6.706, 16.566], [3.315, 7.041, 8.68], [0.586, 10.21, 11.597], [6.473, 10.284, 13.503], [8.207, 6.273, 7.526], [3.06, 4.377, 6.433], [7.349, 2.369, 7.122], [10.325, 7.966, 16.622], [10.419, 5.591, 22.484], [6.922, 8.398, 22.539], [8.557, 10.841, 18.416], [1.672, 9.549, 22.108], [10.421, 10.841, 22.485], [8.67, 4.299, 22.113], [4.977, 3.726, 12.705], [1.671, 8.079, 20.718], [1.669, 5.555, 20.526], [3.419, 5.592, 22.48], [8.823, 5.047, 13.765], [8.467, 1.578, 16.938], [3.421, 1.716, 21.01], [6.869, 9.529, 18.758], [8.673, 9.548, 22.113], [6.918, 3.149, 22.54], [6.92, 1.712, 21.015], [1.67, 4.3, 22.108], [8.668, 2.828, 20.726], [5.299, 1.308, 16.836], [3.421, 6.966, 21.01], [8.764, 5.284, 18.367], [5.179, 10.805, 20.527], [8.642, 6.664, 16.629], [3.422, 8.402, 22.535], [5.176, 5.556, 20.528], [5.171, 4.299, 22.11], [6.513, 3.501, 14.974], [3.424, 9.55, 18.514], [1.769, 10.779, 18.431], [8.671, 8.078, 20.724], [9.953, 8.48, 14.704], [10.413, 4.229, 18.494], [8.67, 5.552, 20.53], [7.149, 8.069, 17.435], [7.578, 5.296, 15.192], [3.527, 2.58, 16.778], [5.173, 8.08, 20.722], [10.418, 1.713, 21.012], [5.449, 8.774, 16.693], [10.399, 1.154, 18.908], [1.384, 5.898, 14.087], [4.974, 3.805, 17.423], [8.67, 10.803, 20.53], [6.864, 2.769, 17.233], [6.92, 5.59, 22.487], [6.972, 6.773, 18.933], [6.082, 6.305, 16.64], [1.063, 9.241, 17.436], [1.669, 10.805, 20.526], [5.079, 7.411, 15.141], [10.424, 8.401, 22.536], [5.123, 10.521, 18.366], [5.174, 9.549, 22.11], [1.668, 2.828, 20.718], [1.546, 5.454, 18.38], [7.006, 4.242, 18.737], [6.864, 1.534, 18.92], [3.455, 6.442, 18.786], [6.922, 6.963, 21.014], [5.171, 2.83, 20.72], [10.42, 6.964, 21.011], [6.921, 10.839, 22.488], [3.422, 10.842, 22.478], [2.39, 4.086, 17.373], [3.419, 3.152, 22.534], [6.46, 6.565, 14.026], [5.309, 5.461, 18.394], [3.439, 1.571, 18.758], [10.421, 3.151, 22.537], [1.505, 1.57, 16.809], [6.752, 9.712, 11.956], [8.082, 0.422, 10.703], [8.042, 3.5, 10.137], [2.775, 8.084, 17.709], [7.475, 5.578, 12.329], [10.288, 2.598, 17.453], [2.891, 0.876, 11.236], [10.716, 4.377, 13.763], [3.334, 9.74, 13.647], [8.365, 4.152, 16.679], [3.816, 5.852, 15.444], [8.856, 9.201, 17.259], [2.612, 0.52, 14.895], [10.359, 6.827, 18.691]]}, "run_times": ["melt and quench of 2 cells with the learned potential PET-MAD, 64 runs (158 atoms): 2,094 to 6,253 s each on 4 vCPUs (AMD EPYC, Intel Xeon).", "r²SCAN relaxation, 127 runs (158 atoms): 86 to 1,004 s each on 16 vCPUs (AMD EPYC, Intel Xeon).", "HSE06 single point, 4 runs (158 atoms): 359 to 595 s each on 16 vCPUs (AMD EPYC, Intel Xeon)."]}